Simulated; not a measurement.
{"formula": "RhNpRuO6", "space_group": "P-31c", "property": "magnetic ground state among collinear orders", "method": {"name": "r²SCAN+U (U = 1 eV on Np)", "program": "dft", "known_error": "Our tests don't give its error for the magnetic order of a compound of Np or Pu, and it can choose the wrong order, or give one to a crystal that really has none."}, "notes": ["The moments are spins alone, and a site's is that within a sphere whose radius is about 0.4 of its atom's shortest bond. That holds only a third to three quarters of a 4d or 5d ion's spin.", "The moments on neptunium are the spins alone, without the orbital moment, which opposes the spin and is usually as large or larger. The real moments on neptunium, and their order, may be quite different, or they may vanish."], "caution": "Some of these results are doubtful; see the notes after them.", "structure": {"cell": {"a": 5.138, "c": 8.995}, "sites": [["Rh", "2c", "1/3", "2/3", 0.25], ["Np", "2d", "2/3", "1/3", 0.25], ["Ru", "2b", 0, 0, 0], ["O", "12i", 0.009, 0.331, 0.1242]], "relaxed_in": "r²SCAN+U (U = 1 eV on Np)", "starting_structure": "a calculated one from the Alexandria database"}, "values": {"magnetic_order": "ferrimagnetic", "kind_of_order_is_decided_in_this_method": true, "net_moment_μB_per_formula_unit": 0.0, "site_moments_μB": {"Rh": -0.03, "Np": 1.22, "Ru": -0.71, "O": -0.08}, "list_of_orders": [{"order": "the ground state's order (spins opposed in all of the Np–Ru pairs at 3.72 Å, none of the Np–Np pairs at 5.13 Å and none at 5.39 Å)", "energy_meV_per_magnetic_atom": -10.1}, {"order": "spins opposed in 2/3 of the Np–Ru pairs at 3.72 Å, 2/3 of the Np–Np pairs at 5.13 Å and 2/3 at 5.39 Å", "energy_meV_per_magnetic_atom": -6.4}, {"order": "spins opposed in half of the Np–Ru pairs at 3.72 Å, none of the Np–Np pairs at 5.13 Å and none at 5.39 Å", "energy_meV_per_magnetic_atom": -5.9}, {"order": "parallel spins (0.5 μB on Ru)", "energy_meV_per_magnetic_atom": 0}]}, "ground_state": {"method": "r²SCAN+U", "program": "dft", "energy_above_hull_meV_per_atom": 148}, "notes_on_the_results": {"notes": ["By their coarse meshes of k-points, the list's energies can be several meV off.", "Spins are opposed in all of the Np–Ru pairs at 3.72 Å and in none of the Ru–Ru pairs at 4.50 Å.", "This is the lowest state found from 12 collinear starts. The list's distances and energies, per Np or Ru atom, are from rougher runs with fewer k-points, on the structure relaxed from parallel spins. With the two compared states relaxed and with the full k-points, this state lies 10.4 meV per Np or Ru atom below parallel spins. The list leaves out further states, from −4.7 up.", "The electrons with a U may settle in several states, and this is the lowest that a search found in this cell. A run that starts from free atoms' orbitals, with high parallel spins, ends instead in a metal. That lies 48 meV per atom above the lowest state that a search of the orbitals finds, with both on a starting guess that a learned potential had relaxed and DFT hadn't.", "Its bands and formation energy have no values with spin–orbit coupling, since the further runs for that didn't find the crystal's magnetic state again.", "The sizes of their spin moments in μB with the coupling, and in brackets without it, are: Np 1.08 (1.22), Ru 0.56 (0.55), net 1.93 (2.00) per formula unit.", "The crystal has moments on Ru, which has no U, and in our tests on such compounds so narrow a gap in r²SCAN+U was typically a seventh of HSE06's.", "The ground state leaves out spin–orbit coupling, which is strong on Ru, and can change or remove the moments, and with them the order and any gap."]}}